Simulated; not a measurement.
{"formula": "RbYIn2Cl6", "space_group": "R3", "property": "spin–orbit splittings at the band edges", "method": {"name": "r²SCAN with spin–orbit coupling", "program": "dft", "known_error": "In our tests on 11 semiconductors with no atom heavier than tellurium, r²SCAN's split-off energies were typically 5% under the measured ones (in Carrier and Wei, arXiv:cond-mat/0403409), while its gaps are usually too narrow, and its spin splittings have had only one test against measurement (Sakano et al., arXiv:1205.3005)."}, "notes": ["The bands, and so the gap, were made self-consistent with spin–orbit coupling, with no atom moved.", "Coordinates of k are in the reciprocal axes of the conventional cell.", "The remaining notes are on the crystal's structure and ground state.", "The gap of a halide in r²SCAN+rVV10 is typically 25 to 35% too narrow, by our tests."], "caution": "The crystal's structure or ground state is in some doubt; see the notes after the results.", "structure": {"cell": {"a": 7.978, "c": 17.155}, "sites": [["Rb", "3a", 0, 0, 0], ["Y", "3a", 0, 0, 0.475], ["In", "3a", 0, 0, 0.2441], ["In", "3a", 0, 0, 0.7573], ["Cl", "9b", 0.0243, 0.4171, 0.2176], ["Cl", "9b", 0.078, 0.662, 0.04]], "relaxed_in": "r²SCAN+rVV10", "starting_structure": "a calculated one from the Alexandria database"}, "values": {"r²SCAN_gap_without_the_coupling_eV": 3.72, "r²SCAN_gap_with_the_coupling_eV": 3.67, "valence_top_at": "zone-boundary point k = (0, 0, 1.5)", "conduction_bottom_at": "near k = (0.52, −0.4, 0.92)", "valence_spin_splitting_meV": 0, "valence_spin_splitting_coefficient_α_eV_Å": "under 0.05", "conduction_spin_splitting_meV": 61, "conduction_spin_splitting_coefficient_α_eV_Å": 0.35}, "ground_state": {"method": "r²SCAN+rVV10", "program": "dft", "energy_above_hull_meV_per_atom": 57, "magnetic_order": "none"}, "notes_on_the_results": {"notes": ["Without the coupling, neither edge is a threefold level that lies clear of the other bands, so no split-off energy is given.", "Spins at the valence edge: the band's two branches lie within 1 meV of each other. Near the zone-boundary point k = (0, 0, 1.5) they have no splitting that is linear in k, or one with a coefficient under 0.05 eV Å. The fit gives about 0.019, which is too small to be resolved here.", "Spins at the conduction edge: the band's two branches lie 61 meV apart. The edge lies 0.110 Å⁻¹ from the zone-boundary point k = (0, 0.5, 1), where time reversal makes them meet, and 27 meV lower than the band there. Near that point they part by 2αk, with a linear coefficient α of 0.35 eV Å roughly along [2 1 0], 0.08 roughly along [2 3 −2], and next to nothing at right angles to both. The spins keep mostly to one axis, roughly along [2 3 −1]. Their component along it makes up 95% of their squared length, with each direction of k weighted by its splitting squared. The points that are equivalent to it, or nearly, have other axes, and over them all the share is 45%. Rashba's pattern makes up 27% of the spins' squared length, with the same weights.", "The remaining notes are on the crystal's structure and ground state.", "The crystal's relaxation moved far from the starting structure."]}, "run_times": {"this_property": ["r²SCAN single point, 2 runs (10 atoms): 9 s (3×3×3 k-mesh) and 15 s (5×5×5 k-mesh) on 4 vCPUs (Intel Xeon).", "r²SCAN single point with band energies, 2 runs (10 atoms, 3×3×3 k-mesh): 23 s (bands at 26 k-points) and 36 s (bands at 48 k-points) on 4 vCPUs (Intel Xeon).", "r²SCAN+SOC single point with band energies (10 atoms, 3×3×3 k-mesh, with a search for the band edges over many further k-points): 11 s on 16 vCPUs (AMD EPYC).", "Together these used 8.5 vCPU-minutes."]}}